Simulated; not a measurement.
{"formula": "KAgTiSe3", "space_group": "P2_1/m", "property": "electric field gradients and quadrupole couplings", "method": {"name": "r²SCAN+rVV10", "program": "dft", "known_error": "In our tests on 74 crystals, 83 quadrupole couplings of various elements lay typically 10% from the measured ones, and within 25% four times in five, though small ones can be far off."}, "notes": ["The gradients are for atoms at rest. Vzz is the tensor's principal value of largest size. A coupling is the size of eQVzz/h, for the isotope's tabulated quadrupole moment Q (Stone, IAEA, INDC(NDS)-0833, 2021). A site's number counts its element's sites in the structure's order.", "The remaining notes are on the crystal's structure and ground state.", "r²SCAN+rVV10 puts Cu's and Ag's filled d levels too high, so such a compound's gap is typically 0.6 to 1.1 eV too narrow, and can close."], "structure": {"cell": {"a": 8.144, "b": 3.818, "c": 9.772, "beta": 109.99}, "sites": [["K", "2e", 0.2506, 0.25, 0.2807], ["Ag", "2e", 0.0662, 0.25, 0.608], ["Ti", "2e", 0.6901, 0.25, 0.1594], ["Se", "2e", 0.1101, 0.25, 0.8788], ["Se", "2e", 0.5416, 0.25, 0.8743], ["Se", "2e", 0.7197, 0.25, 0.4247]], "relaxed_in": "r²SCAN+rVV10", "starting_structure": "a calculated one from the Alexandria database"}, "values": {"sites": {"K": {"Vzz_1e21_V_per_m2": -0.92, "asymmetry": 0.54, "isotope": "39K", "quadrupole_coupling_size_MHz": 1.35, "highest_NQR_line_MHz": 0.705}, "Ag": {"Vzz_1e21_V_per_m2": -1.93, "asymmetry": 0.27}, "Ti": {"Vzz_1e21_V_per_m2": -2.82, "asymmetry": 0.25, "Vzz_axis": "at 15° to its shortest bond (to Se)", "isotope": "49Ti", "quadrupole_coupling_size_MHz": 16.8, "highest_NQR_line_MHz": 3.58}, "Se1": {"Vzz_1e21_V_per_m2": 9.21, "asymmetry": 0.67}, "Se2": {"Vzz_1e21_V_per_m2": -5.95, "asymmetry": 0.43}, "Se3": {"Vzz_1e21_V_per_m2": 14.6, "asymmetry": 0.2}}}, "ground_state": {"method": "r²SCAN+rVV10", "program": "dft", "energy_above_hull_meV_per_atom": 28, "magnetic_order": "none"}, "run_times": {"this_property": ["r²SCAN+rVV10 single point with electric field gradients (12 atoms, 140 k-points): 13 s on 16 vCPUs (Intel Xeon)."]}}